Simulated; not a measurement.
{"step": "CH3F* → CH3* + F*", "face": "Ir(111)", "about": "Part of a network of reactions for the thermal atomic layer deposition of Ir on itself. The slab was cut from the crystal at rev-vdW-DF2's lattice (a = 3.859 Å), and is 11.1 Å thick, with its lowest 67% of atoms held. In rev-vdW-DF2's tests of this slab with Cl, CO and an adatom, a finer k-mesh than the energies' moved an energy of adsorption by up to 0.02 eV (1.0%), a wider cell (where the site was the same) by 0.05 eV (2.3%), and more held layers by 0.06 eV (2.9%), where the percentages are of those energies' mean size.", "method": "Plane-wave PAW DFT in our DFT code. rev-vdW-DF2 made the structures and vibrations, from starts that learned potentials proposed, and r²SCAN+rVV10, optB88-vdW and RPBE are single points on those structures. optB88-vdW is close kin to rev-vdW-DF2, so their agreement shows little, and RPBE has no dispersion, so it binds large fragments too weakly. A star marks what is adsorbed. Each fragment is alone in its cell on a clean face, where a film that grows is crowded and rough. Energies are electronic, with no zero-point energy unless they say so. The slab is Ir96, with its lowest 64 atoms held, in a cell of 1.03 nm² by 27.5 Å, with a dipole correction. Its k-mesh is 2×2 shifted for structures and 3×3 shifted for energies, which are extrapolated from a Gaussian smearing of 0.2 eV. Each energy had a search for lower electronic states. rev-vdW-DF2's also tested for a magnet, and the other methods have spin only where it found one. Wavenumbers are with the slab held still, so by the reduced mass the stretch of a bond to one of its atoms is too low, by up to about half where that atom is much the lighter. Reactants and products are each at their lowest found, and apart, from runs that aren't among those timed here. Free molecules and solids were relaxed in rev-vdW-DF2 too, in cells and meshes of their own, and each method has one cutoff for them and the slab. Atoms count as bonded within 1.22 times the sum of their covalent radii plus 0.1 Å, and hollows of different stacking aren't told apart.", "search": "The learned potential PET-MAD began 36 scans and 80 guesses with the bonds half made, and refined the lowest. Another learned potential climbed from 32 copies of the lowest tops. DFT tried 3 of the lowest paths, and a lower one may exist. Moves between sites and conformers are taken to be faster than the step. One calculator jumped between all these structures, which is the likely cause of any warning on its trajectory's energy.", "known_errors": ["Against 15 barriers of small molecules on Ru, Rh, Ir and NiAl, derived from measurements (three are those of functionals that match molecular beams, one of them RPBE), the mean absolute error was 0.41 eV (46% of the mean size) in rev-vdW-DF2, 0.50 (55%) in r²SCAN+rVV10, 0.35 (39%) in optB88-vdW and 0.16 (18%) in RPBE. On average rev-vdW-DF2 put the 7 from the gas 0.56 eV (77%) too low, the 5 splittings on the surface 0.29 eV (31%) too low and the 3 recombinations 0.28 eV (22%) too high. In rev-vdW-DF2, 29 differences between them of over 0.2 eV (0.87 on average) were 58% off, and 86% had the right sign. So rev-vdW-DF2 missed our pass mark (0.2 eV and 25%, with differences under 50% off and 85% right in sign). RPBE met it. Trends between faces are barely tested. No measured case had a halogen, a precursor or a large ligand, or was on Mo or a silicide.", "A random 162 steps were searched again on PET-MAD alone, about three times as hard and from another seed. In rev-vdW-DF2 its top was over 0.1 eV lower (about 14% of a typical barrier) in 24, and that much higher in 11. Only 10 of the lower ones were converged saddles that lead to the products, and those were at most 0.5 eV lower.", "As a test of the program alone, VASP made r²SCAN+rVV10 single points on the same structures for 1099 steps of smaller fragments without spin. Its barriers differed from our DFT code's by a mean 0.004 eV (0.6% of their mean size), and by at most 0.03."], "outcome": "On the lowest proposed path DFT couldn't converge this step's saddle, so the barrier is only an estimate, which may be too high or too low. The top is no stationary point: DFT relaxed it with its reacting coordinates held where PET-MAD's path was highest, and with springs on any other bond within the adsorbate that was about to part. ", "reaction_energy_eV": {"rev-vdW-DF2": -0.39, "r²SCAN+rVV10": -0.51, "optB88-vdW": -0.39, "RPBE": -0.18, "range": "0.33 eV, 90% of their mean size (0.12 eV without RPBE)", "signs": "agree"}, "in_rev-vdW-DF2": {"apart": {"CH3F*": "no bond to the slab", "CH3*": "C to 1 Ir", "F*": "F to 1 Ir"}, "at_the_top": {"bonds_to_the_slab_Å": {"C1–Ir(s)": [2.14], "H2–Ir(s)": [1.63]}, "own_bonds_Å": {"C1–H2": 1.3, "C1–H3": 1.1, "C1–H4": 1.1, "C1–F5": 1.55}, "bader_charge_e": -0.12, "bader_charges_e": {"C1": 0.22, "H2": 0.04, "H3": 0.08, "H4": 0.08, "F5": -0.55}, "work_function_eV": {"clean": 5.75, "with_it": 5.23}, "d_band_centre_of_the_bonded_atoms_when_clean_eV": -2.13, "largest_move_of_a_slab_atom_Å": 0.2, "wavenumbers_cm-1": "506i 121i 96 162 180 286 484 809 1162 1212 1348 1369 2031 2970 3046", "structure_Å": "C1 0.00 0.00 2.28; H2 0.58 1.01 1.70; H3 0.89 -0.30 2.85; H4 -0.68 0.63 2.86; F5 -0.79 -1.33 2.30; Ir(s) 0.26 0.46 0.20"}}, "notes": ["In RPBE the reactant lies above the free molecule at this structure, so that method's rates here mean little.", "No barrier was sought between the gas and its adsorbed state."], "run_times": ["a search for a fragment's poses with the learned potential PET-MAD (101 atoms): 223 s on 16 vCPUs (AMD EPYC).", "a search for a step's saddles with the learned potential PET-MAD (101 atoms): 4,070 s on 16 vCPUs (AMD EPYC).", "rev-vdW-DF2 search for a saddle and its ends in our DFT code, with the learned potential PET-MAD choosing the steps (101 atoms): 8,305 s on 16 vCPUs (AMD EPYC).", "rev-vdW-DF2 relaxation of a slab in our DFT code (96 atoms): 58 s on 16 vCPUs (AMD EPYC).", "rev-vdW-DF2 single point on a slab in our DFT code, with a search for lower electronic states, 3 runs (96 to 101 atoms): 30 to 674 s each on 16 vCPUs (AMD EPYC).", "r²SCAN+rVV10 single point on a slab in our DFT code, with a search for lower electronic states, 2 runs (96 to 101 atoms): 206 to 368 s each on 16 vCPUs (AMD EPYC).", "optB88-vdW single point on a slab in our DFT code, with a search for lower electronic states, 2 runs (96 to 101 atoms): 52 to 122 s each on 16 vCPUs (AMD EPYC).", "RPBE single point on a slab in our DFT code, with a search for lower electronic states, 2 runs (96 to 101 atoms): 39 to 96 s each on 16 vCPUs (AMD EPYC).", "searches for saddles and their ends with a learned potential, and not DFT (101 atoms): 25 s on one shared H100.", "rev-vdW-DF2 force constants of an adsorbate by finite differences in our DFT code (101 atoms): 1,126 s on 16 vCPUs (AMD EPYC)."]}